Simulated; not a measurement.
{"material": "amorphous SiO₂/largely crystalline HfO₂ with an oxide layer of 75% Na and 25% In", "family": "dipole layers between amorphous silica and largely crystalline hafnia", "design": {"dopant": "In", "codopant": "Na", "share": 75}, "added_cations_1e14_per_cm2": {"In": 1.81, "Na": 5.44}, "method": "Learned potentials made this structure. NEP89 quenched the two films, and PET-MAD relaxed them, and then, with every mass set to 25 u, melted the middle of the stack at 5000 K, held it at 3200 K for 4.5 ps, cooled it to 1400 K in 9 ps and then to 100 K, and relaxed it. r²SCAN at 500 eV (PAW, Γ point, dipole correction) then relaxed it for up to 12 steps, towards 0.12 eV/Å. Atoms tagged 0 stayed where the potentials put them, and those tagged 2 moved as one body. The undoped stacks' and crystalline oxides' values were calculated beforehand in the DFT code, with the same PAW files. A threshold shift is the vacuum step of a blank, which is the same stack with a layer of HfO₂, less this stack's.", "check_against_measurements": "This method missed its check: for six elements, differences between mean shifts were 0.32 V off, where 0.25 was allowed and predicting no change gives 0.44. That supports a large change's direction, and not its size. The other quantities are unchecked. No measured shift was compared for In. No measured shift was compared for Na.", "limits": "There is no silicon channel, gate metal or fixed charge, and the layer was put at the interface by hand. The potentials have no explicit long-range electrostatics. PET-MAD's energies favour large dipoles more than r²SCAN's do, so it probably exaggerates differences between layers. The slab's free faces can set its gap. The melt's height is fixed by an assumed volume for each oxide, which the added thickness mostly repeats.", "note": "This is one small glass. Its step scatters from glass to glass by 0.6 to 1.2 V, depending on the layer, so only the mean of many is a prediction. A state's shares are as the DFT code divides it among the atoms, and another division would give other shares.", "zero_of_the_shifts": "The blank only adds HfO₂ to HfO₂, which should shift nothing, yet its vacuum step lies 0.26 ± 0.05 V from that of the stack with no layer, for an unknown cause. So the zero of these shifts is unsure by about that much, and those from the blank were mostly more negative than the measured ones.", "threshold_shift_of_all_cells_V": {"mean": -1.382, "standard_error": 0.087, "cells": 126, "mean_from_the_stack_with_no_layer": -1.115}, "r2SCAN": {"vacuum_step_hafnia_less_silica_eV": 0.873, "slab_gap_eV": 1.803, "highest_filled_state_shares": {"O": 0.95, "Si": 0.0, "Hf": 0.05, "In": 0.0, "Na": 0.0}, "lowest_empty_state_shares": {"O": 0.54, "Si": 0.18, "Hf": 0.0, "In": 0.25, "Na": 0.03}, "threshold_shift_V": -1.823, "largest_force_left_eV_per_angstrom": 0.101, "dopants": {"In": {"effective_coordination_number": 4.18, "oxygen_bond_angstrom": 2.093, "share_of_its_oxygens_on_Si": 1.0, "share_of_its_oxygens_on_Hf": 0.0}, "Na": {"effective_coordination_number": 4.29, "oxygen_bond_angstrom": 2.368, "share_of_its_oxygens_on_Si": 0.64, "share_of_its_oxygens_on_Hf": 0.48}}, "Si_O_Si_bridges": 41, "oxygens_on_one_Si": 14, "O_O_bonds": 0}, "structure_from_the_learned_potentials": {"cell_angstrom": [10.5, 10.5, 28.0], "elements": "O O O O Si O O Si O O O Si O O Si O O Si O O O O O O O O O O Si O Si O Si O O Si O Si O O O O Si O Si O O Si O O Si Si Si O O Si O O O O O Si Si O Si Si O Si Si Si O O O O O O O O O O Hf Hf Hf Hf Hf O Hf O O Hf Hf O O O O O O O O Hf O O O Hf Hf O Hf O O Hf Hf O Hf O O Hf O O O O O O Hf O O Hf Hf Hf O O Hf Hf Hf O Hf O O O O O O O O O In O O Na O O O O Na Na Na In Na Na", "tags": "01000010101100001000110010110110011101110110101010101000111111100011011021212121222121112212122222112212122111122221211112211211211122221111122111111111111111", "positions_angstrom": [[1.927, 1.31, 7.66], [9.222, 9.544, 12.524], [3.949, 4.829, 5.889], [0.362, 1.265, 5.539], [1.901, 1.433, 6.027], [4.692, 8.739, 5.405], [6.02, 4.216, 15.293], [2.369, 4.428, 6.019], [0.548, 8.027, 16.834], [0.579, 6.617, 7.463], [5.526, 1.338, 14.385], [7.342, 4.43, 14.429], [9.398, 4.539, 7.24], [5.057, 4.369, 8.09], [8.849, 8.543, 6.085], [2.846, 0.21, 5.513], [1.521, 0.373, 11.759], [0.757, 1.27, 8.777], [10.086, 7.746, 5.364], [2.122, 8.178, 5.884], [0.046, 1.095, 14.175], [3.922, 4.177, 13.074], [7.41, 8.107, 5.452], [7.438, 3.297, 8.465], [5.916, 4.437, 10.522], [5.612, 6.641, 6.699], [4.791, 7.762, 9.348], [2.927, 8.821, 10.691], [5.364, 5.053, 6.659], [1.823, 3.223, 14.647], [4.78, 0.563, 11.272], [6.166, 9.104, 7.523], [8.04, 3.655, 6.988], [3.58, 1.702, 10.826], [10.033, 5.786, 9.386], [8.706, 7.016, 8.931], [9.86, 1.13, 7.972], [1.149, 1.805, 15.255], [6.112, 1.352, 11.772], [1.063, 2.323, 9.946], [2.357, 2.89, 5.466], [8.617, 7.934, 10.28], [9.475, 8.21, 11.667], [6.804, 4.389, 6.178], [2.012, 1.83, 11.239], [1.598, 4.3, 7.475], [4.582, 7.027, 11.923], [5.981, 8.136, 6.215], [7.122, 3.294, 13.187], [1.528, 5.65, 5.264], [6.633, 1.708, 13.305], [9.491, 1.085, 6.385], [6.51, 4.545, 9.072], [8.904, 10.156, 5.933], [3.611, 9.394, 7.711], [0.962, 7.053, 5.946], [8.807, 4.214, 15.069], [0.533, 8.399, 11.104], [9.701, 6.815, 12.435], [0.979, 10.264, 9.379], [7.431, 5.956, 8.817], [9.305, 10.485, 13.946], [3.783, 7.41, 10.591], [8.875, 8.168, 7.659], [4.966, 9.235, 8.602], [0.256, 5.11, 7.978], [2.668, 6.207, 10.278], [2.37, 4.024, 13.352], [3.306, 9.262, 6.112], [1.545, 9.604, 10.722], [5.127, 10.338, 9.81], [8.444, 2.309, 6.165], [2.426, 6.502, 22.674], [5.657, 9.075, 15.29], [2.421, 1.253, 22.676], [7.517, 2.997, 17.452], [5.923, 8.942, 22.732], [4.849, 2.772, 17.75], [4.17, 1.292, 20.722], [2.443, 0.838, 15.363], [9.424, 5.131, 21.202], [4.174, 2.546, 22.306], [0.675, 7.794, 22.304], [9.342, 4.119, 17.238], [7.672, 7.795, 22.304], [9.256, 9.414, 15.107], [0.69, 6.641, 18.471], [9.414, 0.084, 19.051], [7.673, 1.295, 20.721], [0.674, 2.544, 22.305], [0.705, 1.458, 18.542], [2.424, 8.943, 22.736], [0.575, 0.049, 17.056], [0.675, 4.016, 20.916], [0.67, 1.294, 20.72], [2.424, 3.694, 22.734], [9.422, 6.499, 22.674], [7.671, 6.545, 20.719], [0.465, 5.33, 16.977], [2.206, 9.35, 16.932], [5.922, 6.501, 22.674], [9.424, 3.69, 22.727], [2.609, 7.868, 18.236], [2.426, 10.381, 21.207], [9.43, 9.288, 17.28], [5.923, 1.252, 22.676], [5.923, 5.131, 21.203], [5.728, 7.945, 18.508], [9.4, 5.356, 19.038], [7.702, 6.8, 18.586], [3.98, 1.27, 18.603], [7.673, 9.268, 20.916], [5.924, 10.381, 21.206], [9.424, 8.939, 22.727], [5.924, 3.693, 22.731], [7.847, 1.45, 18.627], [4.171, 6.542, 20.717], [7.764, 0.189, 17.078], [7.716, 8.148, 17.0], [2.33, 10.481, 19.034], [5.953, 5.382, 19.093], [4.173, 4.016, 20.917], [4.173, 7.793, 22.304], [2.362, 2.479, 18.538], [4.331, 5.644, 16.937], [7.674, 2.546, 22.305], [6.118, 9.479, 17.229], [5.922, 4.31, 17.255], [4.174, 9.266, 20.917], [2.395, 5.476, 19.111], [4.181, 10.299, 14.626], [4.108, 6.613, 18.637], [9.425, 10.381, 21.204], [0.677, 9.267, 20.918], [2.424, 5.131, 21.204], [7.673, 4.017, 20.915], [4.181, 10.354, 17.052], [2.932, 8.73, 15.185], [5.973, 0.339, 19.013], [9.473, 7.874, 18.799], [4.231, 10.255, 12.557], [9.424, 1.249, 22.677], [0.672, 6.542, 20.72], [1.555, 5.428, 13.252], [5.53, 5.244, 12.369], [1.68, 3.095, 12.151], [9.587, 2.665, 18.742], [0.484, 6.579, 15.027], [7.06, 5.835, 13.607], [8.063, 0.983, 13.631], [0.361, 2.475, 16.524], [7.736, 5.504, 17.094], [2.49, 4.119, 17.081], [4.384, 6.97, 15.067], [9.619, 3.033, 13.325], [0.97, 6.221, 11.454], [7.587, 7.8, 14.735], [3.62, 3.998, 9.815]]}, "structure_after_r2SCAN": {"cell_angstrom": [10.5, 10.5, 28.0], "elements": "O O O O Si O O Si O O O Si O O Si O O Si O O O O O O O O O O Si O Si O Si O O Si O Si O O O O Si O Si O O Si O O Si Si Si O O Si O O O O O Si Si O Si Si O Si Si Si O O O O O O O O O O Hf Hf Hf Hf Hf O Hf O O Hf Hf O O O O O O O O Hf O O O Hf Hf O Hf O O Hf Hf O Hf O O Hf O O O O O O Hf O O Hf Hf Hf O O Hf Hf Hf O Hf O O O O O O O O O In O O Na O O O O Na Na Na In Na Na", "tags": "01000010101100001000110010110110011101110110101010101000111111100011011021212121222121112212122222112212122111122221211112211211211122221111122111111111111111", "positions_angstrom": [[1.927, 1.31, 7.66], [9.18, 9.646, 12.3], [3.949, 4.829, 5.889], [0.362, 1.265, 5.539], [1.901, 1.433, 6.027], [4.692, 8.739, 5.405], [5.924, 4.461, 14.89], [2.369, 4.428, 6.019], [0.362, 8.023, 16.546], [0.579, 6.617, 7.463], [5.404, 1.433, 14.222], [7.364, 4.54, 14.172], [9.398, 4.539, 7.24], [5.057, 4.369, 8.09], [8.849, 8.543, 6.085], [2.846, 0.21, 5.513], [1.491, 0.405, 11.723], [0.757, 1.27, 8.777], [10.086, 7.746, 5.364], [2.122, 8.178, 5.884], [-0.078, 1.133, 13.971], [3.815, 4.085, 12.803], [7.41, 8.107, 5.452], [7.438, 3.297, 8.465], [5.909, 4.492, 10.512], [5.612, 6.641, 6.699], [4.821, 7.784, 9.377], [2.919, 8.84, 10.632], [5.364, 5.053, 6.659], [1.738, 3.241, 14.537], [4.721, 0.646, 11.158], [6.166, 9.104, 7.523], [8.04, 3.655, 6.988], [3.494, 1.763, 10.724], [10.035, 5.772, 9.376], [8.705, 6.993, 8.915], [9.86, 1.13, 7.972], [0.993, 1.821, 15.087], [6.042, 1.454, 11.616], [0.987, 2.356, 9.908], [2.357, 2.89, 5.466], [8.605, 7.913, 10.24], [9.473, 8.24, 11.6], [6.804, 4.389, 6.178], [1.941, 1.871, 11.196], [1.598, 4.3, 7.475], [4.484, 7.029, 11.954], [5.981, 8.136, 6.215], [7.102, 3.325, 13.009], [1.528, 5.65, 5.264], [6.536, 1.774, 13.164], [9.491, 1.085, 6.385], [6.508, 4.548, 9.072], [8.904, 10.156, 5.933], [3.611, 9.394, 7.711], [0.962, 7.053, 5.946], [8.802, 4.26, 14.815], [0.534, 8.409, 11.038], [9.729, 6.883, 12.418], [0.986, 10.269, 9.353], [7.438, 5.946, 8.768], [9.191, 10.518, 13.753], [3.763, 7.426, 10.584], [8.875, 8.168, 7.659], [4.966, 9.235, 8.602], [0.256, 5.11, 7.978], [2.657, 6.24, 10.208], [2.291, 4.036, 13.255], [3.306, 9.262, 6.112], [1.544, 9.625, 10.707], [5.097, 10.408, 9.718], [8.444, 2.309, 6.165], [2.213, 6.46, 22.348], [5.468, 9.062, 15.032], [2.209, 1.211, 22.351], [7.303, 2.969, 17.097], [5.71, 8.9, 22.407], [4.601, 2.746, 17.302], [3.958, 1.25, 20.397], [2.299, 0.889, 15.202], [9.211, 5.089, 20.877], [3.961, 2.504, 21.981], [0.462, 7.752, 21.979], [9.16, 4.101, 17.006], [7.46, 7.753, 21.978], [9.101, 9.388, 14.845], [0.516, 6.63, 18.172], [9.208, 0.057, 18.733], [7.46, 1.253, 20.396], [0.461, 2.502, 21.98], [0.495, 1.443, 18.263], [2.211, 8.901, 22.41], [0.349, 0.068, 16.721], [0.462, 3.974, 20.591], [0.457, 1.252, 20.395], [2.211, 3.652, 22.408], [9.209, 6.457, 22.349], [7.458, 6.503, 20.394], [0.273, 5.316, 16.713], [1.985, 9.356, 16.641], [5.709, 6.459, 22.349], [9.211, 3.648, 22.402], [2.443, 7.84, 17.895], [2.213, 10.339, 20.882], [9.232, 9.262, 17.006], [5.71, 1.21, 22.351], [5.71, 5.089, 20.878], [5.539, 7.894, 18.226], [9.185, 5.325, 18.736], [7.503, 6.761, 18.275], [3.775, 1.279, 18.281], [7.46, 9.226, 20.591], [5.711, 10.339, 20.881], [9.211, 8.897, 22.402], [5.711, 3.651, 22.406], [7.636, 1.43, 18.306], [3.958, 6.5, 20.392], [7.565, 0.159, 16.771], [7.523, 8.124, 16.707], [2.129, 10.454, 18.668], [5.734, 5.301, 18.731], [3.96, 3.974, 20.591], [3.96, 7.751, 21.979], [2.156, 2.459, 18.285], [4.128, 5.63, 16.581], [7.461, 2.504, 21.979], [5.93, 9.442, 16.978], [5.71, 4.296, 16.884], [3.961, 9.224, 20.592], [2.201, 5.45, 18.785], [4.042, 10.355, 14.472], [3.909, 6.562, 18.314], [9.212, 10.339, 20.879], [0.464, 9.225, 20.592], [2.211, 5.089, 20.878], [7.46, 3.975, 20.59], [4.014, 10.336, 16.752], [2.715, 8.829, 14.859], [5.765, 0.331, 18.687], [9.272, 7.836, 18.5], [4.17, 10.309, 12.4], [9.211, 1.207, 22.352], [0.46, 6.5, 20.394], [1.581, 5.492, 13.208], [5.456, 5.241, 12.398], [1.531, 3.139, 12.072], [9.352, 2.633, 18.481], [0.025, 6.477, 14.768], [7.205, 5.899, 13.265], [7.932, 0.99, 13.466], [0.165, 2.506, 16.307], [7.552, 5.476, 16.775], [2.287, 4.112, 16.824], [4.002, 7.027, 14.742], [9.503, 3.017, 13.046], [0.983, 6.266, 11.424], [7.332, 7.886, 14.444], [3.672, 4.064, 9.953]]}, "run_times": ["melt and quench of 2 cells with the learned potential PET-MAD, 64 runs (158 atoms): 2,750 to 7,012 s each on 4 vCPUs (AMD EPYC, Intel Xeon).", "r²SCAN relaxation, 126 runs (158 atoms): 117 to 786 s each on 16 vCPUs (AMD EPYC, Intel Xeon).", "HSE06 single point, 4 runs (158 atoms): 365 to 646 s each on 16 vCPUs (AMD EPYC)."]}